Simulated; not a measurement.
{"formula": "Li4PbGeO6", "space_group": "C2", "property": "band gap", "method": {"name": "HSE06, without phonons or spin–orbit coupling, but for the values that name the coupling", "program": "dft", "known_error": "In our tests on 31 oxides and halides of Zn, Cd, Ga, In, Ge, Sn or Sb, HSE06's gap was nearly always narrower than the measured one, by 0.55 eV on average."}, "notes": ["HSE06's band edges were sought on its k-mesh, at points where the ground state's bands lie at or near their edges, and where its own levels pointed to a narrower gap. So a place that symmetry doesn't fix is usually taken from those bands, and is only rough.", "The change that spin–orbit coupling makes to the gap is from HSE06 made self-consistent with it.", "Coordinates of k are in the reciprocal axes of the conventional cell."], "structure": {"cell": {"a": 5.214, "b": 9.195, "c": 5.137, "beta": 108.38}, "sites": [["Li", "2a", 0, 0, 0], ["Li", "2a", 0, 0.2935, 0], ["Li", "2a", 0, 0.6214, 0], ["Li", "2b", 0, 0.4724, 0.5], ["Pb", "2b", 0, 0.8069, 0.5], ["Ge", "2b", 0, 0.1384, 0.5], ["O", "4c", 0.228, 0.1393, 0.2725], ["O", "4c", 0.2191, 0.9893, 0.7319], ["O", "4c", 0.2225, 0.2836, 0.7317]], "relaxed_in": "r²SCAN", "starting_structure": "a calculated one from the Open Quantum Materials Database"}, "values": {"band_gap_eV": 3.83, "gap_type": "indirect", "valence_top_at": "near k = (0.45, 0, −0.6)", "conduction_bottom_at": "Γ", "least_direct_gap_eV": 4.03, "least_direct_gap_at": "Γ", "band_gap_with_spin_orbit_eV": 3.83, "least_direct_gap_with_spin_orbit_eV": 4.03}, "ground_state": {"method": "r²SCAN", "program": "dft", "energy_above_hull_meV_per_atom": 24, "band_gap_eV": 2.85, "band_gap_with_spin_orbit_eV": 2.85, "magnetic_order": "none"}, "run_times": {"this_property": ["HSE06 single point with band energies, 2 runs (12 atoms): 9 s (36 k-points, bands at 1 k-point) and 23 s (80 k-points, bands at 4 k-points) on 16 vCPUs (Intel Xeon).", "HSE06+SOC single point with band energies (12 atoms, 36 k-points, bands at 1 k-point): 39 s on 16 vCPUs (Intel Xeon).", "Together these used 19 vCPU-minutes."]}}